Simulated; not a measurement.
{"formula": "CsGeCl3", "space_group": "R3m", "property": "an insulator's quasiparticle gap, as photoemission measures it", "method": {"name": "a repeat of G₀W₀, starting from the crystal as relaxed in r²SCAN+rVV10", "program": "VASP 6.6.1", "settings": {"start": "r²SCAN"}, "as_run": ["G₀W₀ was repeated only on a coarser k-mesh and with the smaller bases, with no estimate of the repeat's own error. The corrections for finer meshes and for the largest basis are our DFT code's in both results, and are unchecked."], "by_quantity": ["band gap, least direct gap: G₀W₀ from r²SCAN"], "the_first_calculation_in_general": "One step of many-body perturbation theory corrects a starting functional's band edges for screened exchange and correlation. Excitons, phonons and spin–orbit coupling, which usually lower absorption edges, are left out. Started from r²SCAN it averaged 0.1 eV above 24 simple solids' measured gaps, and started from HSE06 0.3, scattering by 0.2. From r²SCAN, shallow filled d levels left gaps too narrow, by 1.4 eV in CuCl and 0.5 in ZnO, probably partly because our basis is incomplete. Our DFT code calculates the quasiparticle levels. Our own scripts extrapolate them in plane waves and k-points, interpolate the corrections onto the crystal's denser bands, and for heavy atoms may estimate spin–orbit coupling from its effect in r²SCAN."}, "notes": ["VASP repeated G₀W₀ from r²SCAN on the ground state's structure, with its own PAW files, on 32 k-points. VASP also repeated the runs that extrapolate the basis, up to a cutoff of 260 eV in the screening, on a coarse mesh. The corrections for finer meshes and higher cutoffs are our DFT code's."], "caution": "Some of these results are doubtful; see the notes after them.", "structure": {"cell": {"a": 7.573, "c": 9.294}, "sites": [["Cs", "3a", 0, 0, 0], ["Ge", "3a", 0, 0, 0.4859], ["Cl", "9b", 0.1534, 0.8466, 0.3485]], "relaxed_in": "r²SCAN+rVV10", "starting_structure": "a calculated one from the Materials Project"}, "values": {"band_gap_by_G₀W₀_from_r²SCAN_in_eV": 3.44, "least_direct_gap_by_G₀W₀_from_r²SCAN_in_eV": 3.44, "excess_of_the_least_direct_gap_over_the_band_gap_by_G₀W₀_from_r²SCAN_in_eV": 0}, "notes_on_the_results": {"notes": ["Band gap by G₀W₀: 3.44 eV with VASP's runs in place of those of our DFT code, against 3.38 from our DFT code alone.", "G₀W₀ was repeated only on a coarser k-mesh and with the smaller bases, with no estimate of the repeat's own error. The corrections for finer meshes and for the largest basis are our DFT code's in both results, and are unchecked."]}, "run_times": {"this_calculation": ["VASP, G₀W₀@r²SCAN quasiparticle energies with their ground state, 3 runs (5 atoms): from 46 s (2 k-points, 368 bands, 100 eV screening cutoff) to 6.3 min (32 k-points, 368 bands, 100 eV screening cutoff) on 16 vCPUs, summing to 8.4 min.", "VASP, G₀W₀@r²SCAN quasiparticle energies with their ground state (5 atoms, 2 k-points, 1,500 bands, 260 eV screening cutoff): 4.5 min on 60 vCPUs (AMD EPYC).", "Together these used 6.7 vCPU-hours."]}}